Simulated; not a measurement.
{"formula": "HoZn5", "space_group": "P6_3/mmc", "property": "plasma frequency and Fermi velocity", "method": {"name": "r²SCAN", "program": "Our DFT code and BoltzTraP2 26.3.1", "known_error": "In our tests on 28 metals, its plasma frequencies missed the measured ones by 13% in the median and were mostly too high, most of all in the magnets Fe and FeSn, at 1.7 and 2.6 times the measured."}, "notes": ["BoltzTraP2 interpolated the bands from 1456 irreducible k-points. The sums over the Fermi surface are at 300 K, without spin–orbit coupling. The plasma frequency is Drude's, unscreened. All electrons are taken to have one mean free path λ, which isn't calculated. Correlations that make electrons heavier are left out.", "The remaining notes are on the crystal's structure and ground state.", "Ho is calculated as trivalent, with its 4f electrons held in the core, so their moment and levels are left out. Its PAW file is pslibrary's, regenerated with an added f projector that was set by agreement with VASP."], "caution": "The crystal's structure or ground state is in some doubt; see the notes after the results.", "values": {"plasma_frequency_eV": 3.01, "rms_fermi_velocity_1e5_m_per_s": 4.93, "resistivity_times_mean_free_path_1e-16_ohm_m2": 28.9, "lowest_plasma_frequency_eV": 3.0, "highest_plasma_frequency_eV": 3.04, "resistivity_times_mean_free_path_along_best_axis_1e-16_ohm_m2": 28.3, "resistivity_times_mean_free_path_along_worst_axis_1e-16_ohm_m2": 29.2}, "structure": {"cell": {"a": 8.767, "c": 8.899}, "sites": [["Ho", "6h", 0.1886, 0.3772, 0.25], ["Zn", "2a", 0, 0, 0], ["Zn", "4f", "1/3", "2/3", 0.014], ["Zn", "6g", 0.5, 0, 0], ["Zn", "6h", 0.5682, 0.1364, 0.25], ["Zn", "12k", 0.1613, 0.3226, 0.5929]], "relaxed_in": "r²SCAN", "starting_structure": "a calculated one from the Open Quantum Materials Database"}, "ground_state": {"method": "r²SCAN", "program": "our DFT code", "energy_above_hull_meV_per_atom": 13, "magnetic_order_without_4f_moments": "none"}, "notes_on_the_results": {"notes": ["The plasma frequency is 3.00 eV in the ab plane and 3.04 along c, with a root mean square of 3.01. On their own k-mesh, these sums have 0.24 states per eV and atom at the Fermi level.", "The resistivity times λ is 29.2 × 10⁻¹⁶ Ω m² in the ab plane and 28.3 along c, with a harmonic mean of 28.9.", "The remaining notes are on the crystal's structure and ground state.", "The crystal lies 13 meV per atom above another structure of this formula, one built by analogy in space group P6/mmm."]}, "run_times": {"this_property": ["Our DFT code, r²SCAN single point with band energies, 12 runs (36 atoms, 5×5×5 k-mesh): from 33 s (bands at 24 k-points) to 7.2 min (bands at 320 k-points) on 16 vCPUs, summing to 32 min.", "BoltzTraP2, band interpolation and Boltzmann transport, 6 runs (36 atoms, 10 bands): from 3 s (24 irreducible k-points) to 21 s (1,456 irreducible k-points) on 4 vCPUs (AMD EPYC), summing to 40 s.", "Together these used 8.7 vCPU-hours."]}}